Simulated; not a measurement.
{"formula": "CrRh3Zn2", "space_group": "Cmmm", "property": "relaxed structure and formation energy", "method": {"name": "r²SCAN", "program": "dft", "known_error": "On magnetic metals in our tests, it missed measured formation enthalpies by 0.08 eV per atom and volumes by 2% on average. Its competing phases and elements may have used any of our builds. Put on one zero, their energies agreed within 0.13 meV per atom in nine of ten, but about one magnetic run in fifty ended in another state."}, "notes": ["A learned potential took the relaxation's first steps, and DFT finished it. No distortion of lower symmetry was looked for, except any that an order of spins or orbitals brings, so the crystal may be unstable against one.", "The hull is built from a list of measured and predicted phases of these elements, in the same method. Most of those were relaxed by a learned potential and then loosely by DFT, which in a few left the potential's cell as it was.", "In our tests the cohesive energies of 22 transition metals missed by 0.4 eV per atom on average, and a compound carries its elements' errors in proportion.", "The states at the Fermi level are averaged over about 0.1 eV.", "A label such as Rh1 counts that element's sites, in the structure's order.", "The formation energy is relative to antiferromagnetic bcc Cr, fcc Rh and hcp Zn.", "Our list of phases has no other structure of this formula, so none was compared.", "r²SCAN puts the magnetic metals Cr, Fe and Co too low in energy beside many of their compounds, so one that has been made can seem unstable, most of all where that element is among its competing phases. In our tests, the formation energies of CoSb, Co₂P, Zr₂Co, HfCo₂, FeGe, FeSi and Cr₃Si lay about 0.1 to 0.2 eV per atom above measured ones, but those of Pt's alloys with Cr or Fe (CrPt₃, FePt, FePt₃ and Fe₃Pt) lay about as far below.", "r²SCAN can give a metal moments that are too large, or that the real one lacks, and can choose the wrong order."], "values": {"formation_energy_eV_per_atom": -0.377, "energy_above_hull_meV_per_atom": 0, "cohesive_energy_eV_per_atom": 4.17, "band_gap_eV": 0.0, "states_at_fermi_level_per_eV_per_atom": 0.32, "unenhanced_sommerfeld_coefficient_mJ_per_K2_per_mol_of_atoms": 0.76, "density_g_per_cm3": 10.2, "volume_Å3_per_atom": 13.34, "magnetic_order": "antiferromagnetic", "kind_of_order_is_decided_in_this_method": true, "net_moment_μB_per_formula_unit": 0.0, "dimensions_of_bonding": 3, "is_polar": false, "nearest_neighbours_Å": {"Cr–Rh": 2.57, "Rh–Zn": 2.58}, "neighbours": {"Cr": "8 Rh (2 at 2.57 and 6 at 2.58 Å), 4 Zn (2 at 2.97 and 2 at 3.00 Å) and 2 Cr at 3.02 Å", "Rh1": "2 Cr at 2.57 Å, 6 Zn at 2.59 Å and 6 Rh (5 at 2.99 and 1 at 3.01 Å)", "Rh2": "3 Cr at 2.58 Å, 5 Zn at 2.58 to 2.61 Å and 6 Rh at 2.96 to 3.03 Å", "Zn1": "8 Rh at 2.59 Å, 4 Cr at 2.97 Å and 2 Zn at 3.00 Å", "Zn2": "8 Rh (4 at 2.59 and 4 at 2.61 Å) and 6 Zn (4 at 2.99 and 2 at 3.00 Å)", "Zn3": "8 Rh (2 at 2.58, 2 at 2.59 and 4 at 2.60 Å), 4 Zn (2 at 2.98 and 2 at 2.99 Å) and 2 Cr at 3.00 Å"}, "lowest_mixture_of_other_formulas": [{"formula": "CrRh4Zn3", "space_group": "P4/mmm", "share_of_atoms": 0.667, "formation_energy_eV_per_atom": -0.399, "structure_is_by_analogy": true}, {"formula": "CrRh2Zn", "space_group": "Fm-3m", "share_of_atoms": 0.333, "formation_energy_eV_per_atom": -0.324, "structure_is_by_analogy": true}], "energy_above_that_mixture_meV_per_atom": -3}, "structure": {"cell": {"a": 4.219, "b": 12.65, "c": 5.997}, "sites": [["Cr", "4i", 0, 0.1648, 0], ["Rh", "4k", 0, 0, 0.2494], ["Rh", "8n", 0, 0.3321, 0.2475], ["Zn", "2b", 0.5, 0, 0], ["Zn", "2c", 0.5, 0, 0.5], ["Zn", "4j", 0, 0.167, 0.5]], "relaxed_in": "r²SCAN", "before_relaxation": {"source": "a guess, made by putting other elements into another crystal's structure, and relaxing or resizing it with learned potentials", "space_group": "Cmmm", "cell": {"a": 4.216, "b": 12.649, "c": 6.048}, "sites": [["Cr", "4i", 0, 0.1659, 0], ["Rh", "4k", 0, 0, 0.2493], ["Rh", "8n", 0, 0.3327, 0.2471], ["Zn", "2b", 0.5, 0, 0], ["Zn", "2c", 0.5, 0, 0.5], ["Zn", "4j", 0, 0.1675, 0.5]]}}, "notes_on_the_results": {"notes": ["The relaxed crystal is itself among the listed phases, one built by analogy with a form of Rh₃Zn₂Si."]}, "run_times": {"relaxation_and_ground_state": ["The learned potential PET-OMat, first guess at the structure, which DFT may not use (12 atoms): 8 s on 4 vCPUs (AMD EPYC).", "r²SCAN single point, 2 runs (12 atoms): 13 s (72 k-points, spin-polarised) and 17 s (320 k-points, light settings) on 4 vCPUs (AMD EPYC).", "r²SCAN single point, 16 runs (spin-polarised): from 11 s (12 atoms, 320 k-points, light settings) to 35 s (24 atoms, 192 k-points, light settings) on 16 vCPUs (AMD EPYC), summing to 5.3 min.", "r²SCAN relaxation, 2 runs (12 atoms, spin-polarised, 5 steps): 17 s (216 k-points) and 32 s (270 k-points) on 16 vCPUs (AMD EPYC).", "r²SCAN single point with band energies (12 atoms, 540 k-points, bands at 244 k-points, spin-polarised): 49 s on 16 vCPUs (AMD EPYC).", "Together these used 1.9 vCPU-hours."]}}